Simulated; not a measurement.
{"formula": "AgAlTe2", "space_group": "I-42d", "property": "point defect", "of": {"defect": "Mg on Al's site"}, "method": {"name": "HSE06 supercell at one k-point, with the atoms held where r²SCAN+rVV10 left them after a search in PBEsol, and corrected for its size", "program": "VASP 6.6.1, with our DFT code for the band gap and the permittivities, and pydefect 0.10.1 for the correction", "known_error": "Only two deep acceptors' levels were checked, which were 0.06 and 0.13 eV deeper than measured."}, "notes": ["Charges from +1 to −1 were calculated, in a supercell of 48 atoms whose images lie 11.7 Å apart. There, at one mean-value k-point, away from Γ, VASP relaxed six defect structures with PBEsol, and then, with r²SCAN+rVV10, the best at each charge that the defect held. A relaxation stops, often at its first step in the second functional, once it is predicted to gain under 4 meV more in the first or 8 meV in the second, and that gain is counted. One that runs out of steps may have up to 50 meV left. The size correction (after Kumagai and Oba) uses a static permittivity of 9.3 to 9.4 by axis.", "Only the nearest neighbours are listed, so longer bonds may be left out.", "The remaining notes are on the crystal's structure and ground state.", "r²SCAN+rVV10 puts Cu's and Ag's filled d levels too high, so such a compound's gap is typically 0.6 to 1.1 eV too narrow, and can close.", "With spin–orbit coupling a gap in r²SCAN+rVV10 is usually too narrow, so it needn't be nearer the real one than the gap without."], "caution": "Some of these results are doubtful; see the notes after them.", "structure": {"cell": {"a": 6.344, "c": 12.019}, "sites": [["Ag", "4a", 0, 0, 0], ["Al", "4b", 0, 0, 0.5], ["Te", "8d", 0.2706, 0.25, 0.125]], "relaxed_in": "r²SCAN+rVV10", "starting_structure": "a measured one from the Crystallography Open Database"}, "values": {"host_band_gap_eV": 2.12, "stable_charges": [0, -1], "transition_levels": [{"charges": "0/-1", "above_valence_band_eV": null, "below_conduction_band_eV": null}]}, "ground_state": {"method": "r²SCAN+rVV10", "program": "our DFT code", "energy_above_hull_meV_per_atom": 0, "magnetic_order": "none"}, "notes_on_the_results": {"notes": ["VASP then ran HSE06 on four of the defect's structures and on the perfect cell, with the atoms held. Those are the states that were stable in r²SCAN or might become so, and the hybrid hasn't tested any other charge. The valence-band top is the perfect cell's highest level, moved by r²SCAN's step from its k-point to the true top, and the gap of 2.1 eV is HSE06's by our DFT code. These values leave out spin–orbit coupling, which narrows the ground state's gap by 0.16 eV.", "A carrier is widely spread in the hybrid. In so small a cell its exchange with itself and the size correction then make its level too deep, so that isn't settled. In our tests such acceptors came out 0.15 to 0.35 eV deeper than measured.", "As the Fermi level rises through the gap, the defect's charge goes from 0 to −1. (0/−1) isn't settled, and came out 0.09 eV above the valence-band top and 2.02 eV below the conduction-band bottom. No positive state was found to be stable in the gap (though the crossing (+1/0) lies only 0.21 eV inside the valence band).", "Counting from the valence-band top, the study from r²SCAN+rVV10's energies, in the same gap, has (0/−1) shallow, about 0.068 eV from the valence-band top by a hydrogen-like model.", "At a charge of −1, it has 4 Te at 2.73 Å, where Al had 4 Te at 2.62 Å. At a charge of 0, with one unpaired electron and 44% of the atoms' spin on six Te, it has 4 Te at 2.73 to 2.76 Å, where Al had 4 Te at 2.62 Å.", "At a charge of 0 a carrier has a wide orbital, which in so small a cell gains up to 0.09 eV too much by exchange with itself, so it may be bound that much less."]}, "run_times": {"this_property": ["Our DFT code, r²SCAN single point, 2 runs (8 atoms): 4 s (36 k-points) and 7 s (147 k-points) on 4 vCPUs (AMD EPYC).", "Our DFT code, r²SCAN single point with band energies, 3 runs (8 atoms): from 6 s (36 k-points, bands at 3 k-points) to 15 s (36 k-points, bands at 49 k-points) on 4 vCPUs (AMD EPYC), summing to 27 s.", "Our DFT code, HSE06 single point with band energies (8 atoms, 75 k-points, bands at 4 k-points): 1.8 min on 16 vCPUs (AMD EPYC).", "Our DFT code, r²SCAN DFPT Γ-point phonons, permittivity and Born charges with their ground state (8 atoms, 75 k-points, 6×6×6 k-mesh for the density and further k-points of its own for the field's response): 60 s on 16 vCPUs (AMD EPYC).", "pydefect, finite-size charge corrections, 11 runs: 2 s each on 4 vCPUs (Intel Xeon), summing to 22 s.", "Its runs, timed or not, include those on the perfect crystal, and the semilocal search for the defect's structures."]}}